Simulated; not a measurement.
{"formula": "C24H22N4O8S2", "space_group": "P-1", "property": "electric field gradients and quadrupole couplings", "method": {"name": "r²SCAN+rVV10", "program": "dft", "known_error": "In our tests on 74 crystals, 83 quadrupole couplings of various elements lay typically 10% from the measured ones, and within 25% four times in five, though small ones can be far off."}, "notes": ["The gradients are for atoms at rest. Vzz is the tensor's principal value of largest size. A coupling is the size of eQVzz/h, for the isotope's tabulated quadrupole moment Q (Stone, IAEA, INDC(NDS)-0833, 2021). A site's number counts its element's sites in the structure's order.", "Our tests had no ²H, and no ¹⁴N in a molecule. Where water or a CH₃, NH₃ or NH₄ group turns, a measured coupling is an average, and can be far smaller.", "The remaining notes are on the crystal's structure and ground state.", "In a crystal of molecules, the gap in r²SCAN+rVV10 was typically 35 to 45% narrower than by G₀W₀ in our tests."], "caution": "Some of these results are doubtful; see the notes after them.", "values": {"sites": {"C1": {"Vzz_1e21_V_per_m2": 3.51, "asymmetry": 0.34}, "C2": {"Vzz_1e21_V_per_m2": 3.54, "asymmetry": 0.33}, "C3": {"Vzz_1e21_V_per_m2": -3.59, "asymmetry": 0.82}, "C4": {"Vzz_1e21_V_per_m2": 3.34, "asymmetry": 0.09}, "C5": {"Vzz_1e21_V_per_m2": 3.16, "asymmetry": 0.1}, "C6": {"Vzz_1e21_V_per_m2": 3.21, "asymmetry": 0.21}, "C7": {"Vzz_1e21_V_per_m2": 3.32, "asymmetry": 0.1}, "C8": {"Vzz_1e21_V_per_m2": 3.01, "asymmetry": 0.24}, "C9": {"Vzz_1e21_V_per_m2": -3.3, "asymmetry": 0.77}, "C10": {"Vzz_1e21_V_per_m2": 2.36, "asymmetry": 0.41}, "C11": {"Vzz_1e21_V_per_m2": -2.31, "asymmetry": 0.5}, "C12": {"Vzz_1e21_V_per_m2": 3.42, "asymmetry": 0.26}, "H1": {"Vzz_1e21_V_per_m2": 2.78, "asymmetry": 0.06, "isotope": "2H", "quadrupole_coupling_size_MHz": 0.192, "highest_NQR_line_MHz": 0.147}, "H2": {"Vzz_1e21_V_per_m2": 2.85, "asymmetry": 0.05, "isotope": "2H", "quadrupole_coupling_size_MHz": 0.197, "highest_NQR_line_MHz": 0.15}, "H3": {"Vzz_1e21_V_per_m2": 2.78, "asymmetry": 0.08, "isotope": "2H", "quadrupole_coupling_size_MHz": 0.192, "highest_NQR_line_MHz": 0.148}, "H4": {"Vzz_1e21_V_per_m2": 2.74, "asymmetry": 0.06, "isotope": "2H", "quadrupole_coupling_size_MHz": 0.19, "highest_NQR_line_MHz": 0.145}, "H5": {"Vzz_1e21_V_per_m2": 2.82, "asymmetry": 0.06, "isotope": "2H", "quadrupole_coupling_size_MHz": 0.195, "highest_NQR_line_MHz": 0.149}, "H6": {"Vzz_1e21_V_per_m2": 2.88, "asymmetry": 0.07, "isotope": "2H", "quadrupole_coupling_size_MHz": 0.199, "highest_NQR_line_MHz": 0.153}, "H7": {"Vzz_1e21_V_per_m2": 3.53, "asymmetry": 0.13, "isotope": "2H", "quadrupole_coupling_size_MHz": 0.244, "highest_NQR_line_MHz": 0.191}, "H8": {"Vzz_1e21_V_per_m2": 2.78, "asymmetry": 0.08, "isotope": "2H", "quadrupole_coupling_size_MHz": 0.192, "highest_NQR_line_MHz": 0.148}, "H9": {"Vzz_1e21_V_per_m2": 1.99, "asymmetry": 0.19, "isotope": "2H", "quadrupole_coupling_size_MHz": 0.137, "highest_NQR_line_MHz": 0.109}, "H10": {"Vzz_1e21_V_per_m2": 3.72, "asymmetry": 0.11, "isotope": "2H", "quadrupole_coupling_size_MHz": 0.257, "highest_NQR_line_MHz": 0.2}, "H11": {"Vzz_1e21_V_per_m2": 2.76, "asymmetry": 0.08, "isotope": "2H", "quadrupole_coupling_size_MHz": 0.191, "highest_NQR_line_MHz": 0.147}, "O1": {"Vzz_1e21_V_per_m2": -13.3, "asymmetry": 0.9, "isotope": "17O", "quadrupole_coupling_size_MHz": 8.23, "highest_NQR_line_MHz": 2.21}, "O2": {"Vzz_1e21_V_per_m2": 12.0, "asymmetry": 0.09, "isotope": "17O", "quadrupole_coupling_size_MHz": 7.41, "highest_NQR_line_MHz": 2.22}, "O3": {"Vzz_1e21_V_per_m2": 12.1, "asymmetry": 0.1, "isotope": "17O", "quadrupole_coupling_size_MHz": 7.47, "highest_NQR_line_MHz": 2.24}, "O4": {"Vzz_1e21_V_per_m2": -12.4, "asymmetry": 0.69, "isotope": "17O", "quadrupole_coupling_size_MHz": 7.69, "highest_NQR_line_MHz": 2.14}, "N1": {"Vzz_1e21_V_per_m2": 1.95, "asymmetry": 0.97, "isotope": "14N", "quadrupole_coupling_size_MHz": 0.966, "highest_NQR_line_MHz": 0.959}, "N2": {"Vzz_1e21_V_per_m2": 6.32, "asymmetry": 0.15, "Vzz_axis": "at 44° to its shortest bond (to C)", "isotope": "14N", "quadrupole_coupling_size_MHz": 3.12, "highest_NQR_line_MHz": 2.46}, "S": {"Vzz_1e21_V_per_m2": 2.21, "asymmetry": 0.4, "isotope": "33S", "quadrupole_coupling_size_MHz": 3.71, "highest_NQR_line_MHz": 1.9}}}, "structure": {"cell": {"a": 8.108, "b": 8.088, "c": 9.656, "alpha": 96.09, "beta": 102.8, "gamma": 109.2}, "sites": [["C", "2i", 0.0165, 0.0656, 0.3207], ["C", "2i", 0.0491, 0.9688, 0.5592], ["C", "2i", 0.0816, 0.8847, 0.7919], ["C", "2i", 0.0841, 0.3893, 0.8221], ["C", "2i", 0.1038, 0.4437, 0.6925], ["C", "2i", 0.2102, 0.942, 0.5544], ["C", "2i", 0.2125, 0.3332, 0.9045], ["C", "2i", 0.2537, 0.4474, 0.6422], ["C", "2i", 0.3023, 0.891, 0.6693], ["C", "2i", 0.3603, 0.3348, 0.8543], ["C", "2i", 0.3798, 0.3928, 0.7265], ["C", "2i", 0.4885, 0.7229, 0.0804], ["H", "2i", -0.0331, 0.39, 0.8583], ["H", "2i", 0.0003, 0.4852, 0.6307], ["H", "2i", 0.042, 0.8643, 0.8903], ["H", "2i", 0.1407, 0.0523, 0.3077], ["H", "2i", 0.1989, 0.2908, 1.0055], ["H", "2i", 0.2679, 0.9616, 0.4642], ["H", "2i", 0.2786, 0.8906, 0.1401], ["H", "2i", 0.2704, 0.4905, 0.542], ["H", "2i", 0.3161, 0.8311, 0.8713], ["H", "2i", 0.3326, 0.077, 0.0968], ["H", "2i", 0.4278, 0.8695, 0.6723], ["O", "2i", 0.2388, 0.9914, 0.128], ["O", "2i", 0.2802, 0.4426, 0.2806], ["O", "2i", 0.4429, 0.7423, 0.4283], ["O", "2i", 0.4821, 0.7857, 0.9671], ["N", "2i", 0.2379, 0.8666, 0.7852], ["N", "2i", 0.3653, 0.7058, 0.1554], ["S", "2i", 0.4133, 0.6193, 0.2969]], "relaxed_in": "r²SCAN+rVV10", "starting_structure": "a measured one from the Crystallography Open Database"}, "ground_state": {"method": "r²SCAN+rVV10", "program": "dft", "energy_above_hull_meV_per_atom": 230, "magnetic_order": "none"}, "notes_on_the_results": {"notes": ["By Löwdin's projections, N1's p orbital along the axis of Vzz holds 1.19 electrons, and the two across it 1.36 each on average; N2's p orbital along the axis of Vzz holds 1.15 electrons, and the two across it 1.50 each on average. These counts move charge from anions to cations, so they compare only between sites with like neighbours, and to about 0.03 electron. In our tests such counts followed large changes of a gradient, but not always those of about 10%.", "Where the asymmetry is near 1, Vzz's sign and axis say little.", "The remaining notes are on the crystal's structure and ground state.", "Its volume ends 7% smaller than in the measured structure from which it began. The calculation leaves out thermal and zero-point expansion."]}, "run_times": {"this_property": ["r²SCAN+rVV10 single point with electric field gradients (60 atoms, 80 k-points): 34 s on 16 vCPUs (Intel Xeon).", "r²SCAN+rVV10 single point (60 atoms, 80 k-points): 57 s on 16 vCPUs (Intel Xeon).", "Together these used 24 vCPU-minutes."]}}